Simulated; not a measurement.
{"title": "Dissociative adsorption, on bare Co(0001): GaMe₃ dissociates at its bond to Me", "sort": "dissociative adsorption", "process": "Steps of this sort occur in chemical vapour and atomic layer deposition. These molecules and this surface are one of many combinations that were calculated for comparison, and need not be a working process.", "equation": "GaMe₃ → GaMe₂* + Me*", "notation": "A star marks what is bound to the surface. Me is methyl.", "surface": "bare Co(0001)", "molecules": ["GaMe₃, trimethylgallium (TMGa)"], "series": [{"series": "on several surfaces: GaMe₃ dissociates at its bond to Me", "what_changes": "the surface", "here": "bare Co(0001)"}, {"series": "on bare Co(0001): MMe₃ dissociates at its bond to Me", "what_changes": "the central atom M", "here": "Ga"}], "method": {"slab": "The slab was cut from the bulk crystal, with 4 atomic layers. The lowest 2 are held at the bulk's places. The cell has r²SCAN+rVV10's own lattice constants. For this record DFT relaxed all but the 32 held atoms of the slab's 64 (Co₆₄), in a periodic cell of 9.85 by 9.85 Å at 120° (0.84 nm²) that is 25 Å high.", "dft": "Plane-wave PAW DFT in our DFT code, with a cutoff of 510 eV (around which the plane waves fade out), a 3×3 mesh of k-points shifted from Γ by 0.5 and 0.5 of a step, Gaussian smearing of 0.2 eV and a dipole correction. Each gas is one molecule in a box, at the same cutoff. Structures were converged on r²SCAN+rVV10's own forces, to 0.03 eV/Å unless a doubt says otherwise, by our optimiser, in which a learned potential only chooses the next point. Each energy is then a single point with a search for lower electronic states, magnetic ones included. That search keeps the metal's magnetic order.", "search": "Paths were searched with the potential PET-OMat (PET-OMat-S 1.0, learned from PBE with spin), with D3(BJ) added. From 4 choices of reacting atoms it relaxed 214 poses with the bonds half made, tried to climb from 26 of them to saddles, and drove the bonds from 20 other starts, and found 10 paths, repeats included. The choices were of these sorts: over one Co atom; with the molecule's Ga brought to a Co atom bonded to nine Co, and its C to a Co atom bonded to nine Co. A second learned potential made 89 further searches for saddles and relaxed 200 poses of the adsorbed gas. The path that is given began as the second potential's proposal. One of the lowest paths was then tried in DFT. A lower path, or another reaction altogether, may exist. Any barrier between the gas and the path's start wasn't searched for in DFT.", "zero_point_terms": "They are harmonic, from the vibrations of 14 atoms at and around the reacting bonds, with all the others held. Each is for r²SCAN+rVV10's own states, and needn't suit a method whose value is between others."}, "known_errors": ["This sort of step missed our check against measurements. Against 10 barriers from the gas to the dissociation of H₂, CH₄ and NH₃ on elemental metals, derived from experiments, r²SCAN+rVV10 was off by 0.34 eV on average (55% of their mean size), and too low in 9. Of 24 differences over 0.3 eV between those cases, r²SCAN+rVV10 had the right sign in 24, and was off by 0.26 eV (35%) on average. Most of the references are for a rigid face, where ours relaxes. That of H₂ on Ru is on the way in from the gas, where ours is a later saddle. No precursor was checked.", "In 97 random steps of this kind, searched with one potential, a second search with twice the tries found a path more than 0.1 eV lower, or one with no barrier, in 16, where barriers averaged 0.9 eV. Three slower ones hadn't ended, and neither search can find a mechanism that wasn't among its routes.", "On our structures, mostly of non-metals, VASP's single points repeated 133 of r²SCAN+rVV10's barriers to 0.008 eV on average (1% of their mean size), and 159 reaction energies to 0.012 eV (1%). A finer k-mesh moved such values by under 0.01 eV on average (under 1%), and by 0.17 eV at most.", "Energies are electronic ones, extrapolated to no smearing, with no zero-point, thermal or entropy terms and no spin–orbit coupling. They hold for this slab and coverage, and the slab's size wasn't varied for this case."], "reacting_bonds": {"site_and_mechanism": "over one Co atom", "bonds_to_break": ["Ga65–C70"], "pairs_that_the_search_drew_together": ["Ga65–Co52", "C70–Co52"]}, "outcome": "No barrier was found along this path. DFT followed it downhill to the reacted state. It starts 0.51 eV below the reactants apart, with the gas's nearest atom 3.4 Å from one of the surface's. The gas can also stay whole, as the adsorbed complex, and the barrier from that is unknown.", "values": [{"quantity": "barrier from the path's start to its end", "definition": "No saddle was found, in r²SCAN+rVV10. The other methods didn't test that.", "eV": {"r²SCAN+rVV10": 0.0}}, {"quantity": "adsorption energy", "definition": "The energy of the adsorbed complex less that of the reactants apart. It's negative where the gas binds, before it reacts. Only places near the reacting sites were searched.", "eV": {"r²SCAN+rVV10": -1.21, "rev-vdW-DF2": -0.93, "RPBE": 0.39}, "zero_point_term_to_add_eV": {"r²SCAN+rVV10": -0.02}}, {"quantity": "reaction energy", "definition": "The energy of the path's end less that of the reactants apart. It's negative where the step releases energy. The product is the minimum in which this path ends, and may not be the lowest.", "eV": {"r²SCAN+rVV10": -2.0, "rev-vdW-DF2": -1.75, "RPBE": -0.46}, "zero_point_term_to_add_eV": {"r²SCAN+rVV10": -0.02}}, {"quantity": "reaction energy to the lowest product found", "definition": "The same equation's energy, to the lowest product of a separate search over sites and conformers, which a learned potential proposed and DFT relaxed. No path to that product was calculated. This case's series take this value. Its route or site, before it relaxed: with the molecule's Ga brought to a Co atom bonded to nine Co, and its C to a Co atom bonded to nine Co. In it Ga65 is bonded to C74, C70, Co56, Co53 and Co57; C66 is bonded to H68, H67, H69, Co59, Co63 and Co64.", "eV": {"r²SCAN+rVV10": -2.12, "rev-vdW-DF2": -1.79, "RPBE": -0.52}}], "states": {"about": "All of these are r²SCAN+rVV10's, unless a key names another method. An atom's number is its place in the cell, and a bonded neighbour is any atom within about 1.3 times the sum of the covalent radii, which at a saddle can be a mere contact. Energies count from the surface before the step, with any arriving gas far away. Atoms' moments are Hirshfeld's. Where a molecule has no bound empty level, its LUMO is a state of its box. A d band's centre is taken from 10 eV below the Fermi level to 5 eV above. The dipole is the whole cell's, and is positive where its positive end is on top.", "in_order": [{"state": "the surface before the step", "is": "a minimum", "bonded_neighbours_Å": {"Co52": "9 Co at 2.39 to 2.46"}, "bader_charges_e": {"Co52": -0.02}, "moments_muB": {"cell": 114.57, "Co52": 1.8}, "work_function_eV": 5.11, "d_band_centres_from_the_fermi_level_eV": {"Co52": -1.72}, "cell's_moment_by_method_muB": {"r²SCAN+rVV10": 114.6, "rev-vdW-DF2": 106.6, "RPBE": 107.5}, "dipole_e_Å": 0.02}, {"state": "the arriving gas", "is": "a molecule of GaC₃H₉", "lengths_Å": {"Ga65–C70": 1.96}, "bonded_neighbours_Å": {"Ga65": "C66 1.96, C70 1.96, C74 1.96", "C70": "H73 1.09, H72 1.09, H71 1.09, Ga65 1.96"}, "bader_charges_e": {"Ga65": 1.31, "C70": -0.41}, "homo_lumo_gap_eV": {"r²SCAN+rVV10": 5.43}}, {"state": "the adsorbed complex", "is": "a minimum off the path, the lowest that was found with the gas whole, which may lie at another site", "energy_eV": -1.21, "lengths_Å": {"Ga65–C70": 2.04, "Ga65–Co64": 2.54, "Ga65–Co63": 2.55}, "bonded_neighbours_Å": {"Co63": "9 Co at 2.45 to 2.54, Ga65 2.55", "Co64": "9 Co at 2.45 to 2.54, Ga65 2.54", "Ga65": "C66 1.98, C74 2.03, C70 2.04, Co64 2.54, Co63 2.55, Co52 2.57", "C70": "H72 1.09, H73 1.09, H71 1.11, Ga65 2.04"}, "bader_charges_e": {"Co63": 0.06, "Co64": 0.06, "Ga65": 1.07, "C70": -0.46, "sum over the atoms from the gas": -0.22}, "moments_muB": {"cell": 114.66, "Co63": 1.73, "Co64": 1.72, "Ga65": -0.06, "C70": -0.01}, "work_function_eV": 4.48, "dipole_e_Å": 0.32, "other_bonds_since_the_reactants": "Co63–Ga65 and Co64–Ga65 formed"}, {"state": "the path's start", "is": "no minimum, but the point from which DFT's free relaxation began, as the potential's search placed it", "energy_eV": -0.51, "lengths_Å": {"Ga65–C70": 1.97, "Ga65–Co52": 3.95, "C70–Co52": 3.87}}, {"state": "the path's end", "is": "a minimum", "energy_eV": -2.0, "lengths_Å": {"Ga65–C70": 3.99, "Ga65–Co52": 3.22, "C70–Co52": 2.18}, "bonded_neighbours_Å": {"Co52": "C70 2.18, 9 Co at 2.44 to 2.50", "Ga65": "C74 1.98, C66 1.98, Co53 2.48, Co56 2.48, Co57 2.77", "C70": "H71 1.11, H72 1.11, H73 1.11, Co63 2.14, Co64 2.15, Co52 2.18"}, "bader_charges_e": {"Co52": 0.13, "Ga65": 0.84, "C70": -0.47, "sum over the atoms from the gas": -0.33}, "moments_muB": {"cell": 114.48, "Co52": 1.76, "Ga65": -0.08, "C70": 0.0}, "work_function_eV": 4.41, "dipole_e_Å": 0.34, "other_bonds_since_the_reactants": "Co53–Ga65, Co56–Ga65, Co57–Ga65, Co63–C70 and Co64–C70 formed"}]}, "structures": {"about": "Positions in Å of the reacting groups and the atoms that hold them, with the vacuum along +z. The slab is periodic in its plane, so two bonded atoms may be printed a cell apart. The minima and saddles are r²SCAN+rVV10's.", "the path's start": "Co52 -2.46 7.11 12.00; Co53 -1.23 9.24 12.00; Co56 0.00 7.11 12.00; Co57 1.23 9.24 11.99; Co63 -3.70 4.98 11.99; Co64 -4.93 7.11 11.99; Ga65 -1.47 7.19 15.82; C66 -0.78 9.03 15.88; H67 0.17 9.13 15.35; H68 -0.58 9.27 16.93; H69 -1.49 9.77 15.49; C70 -3.41 6.85 15.74; H71 -3.77 6.81 16.77; H72 -3.65 5.89 15.28; H73 -3.97 7.64 15.23; C74 -0.28 5.68 16.21; H75 -0.37 4.88 15.47; H76 0.77 5.97 16.28; H77 -0.57 5.25 17.17", "the path's end": "Co52 -2.47 7.10 12.09; Co53 -1.24 9.25 12.01; Co56 0.00 7.10 12.00; Co57 1.22 9.24 12.01; Co63 -3.69 4.99 12.06; Co64 -4.92 7.11 12.05; Ga65 -0.32 8.35 14.13; C66 -1.24 9.71 15.24; H67 -0.47 10.34 15.68; H68 -1.77 9.19 16.04; H69 -1.94 10.35 14.70; C70 -3.76 6.37 13.70; H71 -2.89 6.87 14.17; H72 -3.77 5.34 14.11; H73 -4.66 6.87 14.10; C74 0.60 6.98 15.23; H75 0.69 6.01 14.75; H76 1.60 7.35 15.44; H77 0.06 6.87 16.17"}, "run_times": ["search for the step's paths with the learned potential PET-OMat and D3(BJ) (77 atoms): 1,182 s on 16 vCPUs (AMD EPYC).", "first guesses at the step's saddles with the learned potential PET-OMat and D3(BJ) (77 atoms): 203 s on 16 vCPUs (AMD EPYC).", "searches for saddles and their ends with a learned potential, and not DFT, 2 runs (77 atoms): 16 to 109 s each on one shared H100.", "relaxations with a learned potential, and not DFT, 2 runs (77 atoms): 37 to 40 s each on one shared H100.", "checks of the proposed structures with the learned potential PET-OMat and D3(BJ), 2 runs (77 atoms): 17 to 66 s each on 8 vCPUs (AMD EPYC, Intel Xeon).", "r²SCAN+rVV10 relaxation in our DFT code, with the learned potential PET-OMat choosing the steps, 6 runs (64 to 77 atoms): 420 to 1,013 s each on 16 vCPUs (AMD EPYC, Intel Xeon).", "r²SCAN+rVV10 single point in our DFT code, with a search for lower electronic states, 8 runs (64 to 77 atoms): 282 to 923 s each on 16 vCPUs (AMD EPYC, Intel Xeon).", "r²SCAN+rVV10 relaxation of a molecule in our DFT code, with the learned potential PET-MAD choosing the steps (13 atoms): 26 s on 8 vCPUs (AMD EPYC).", "r²SCAN+rVV10 single point of a molecule in our DFT code, with a search for lower electronic states (13 atoms): 27 s on 8 vCPUs (AMD EPYC).", "r²SCAN+rVV10 search for saddles and their ends in our DFT code, with the learned potential PET-OMat choosing the steps (77 atoms): 3,078 s on 16 vCPUs (Intel Xeon).", "search for the lowest product with the learned potential PET-OMat and D3(BJ) (77 atoms): 170 s on 16 vCPUs (AMD EPYC).", "rev-vdW-DF2 single point in our DFT code, with a search for lower electronic states, 2 runs (64 to 77 atoms): 199 to 252 s each on 16 vCPUs (AMD EPYC).", "RPBE single point in our DFT code, with a search for lower electronic states, 2 runs (64 to 77 atoms): 207 to 342 s each on 16 vCPUs (AMD EPYC, Intel Xeon).", "rev-vdW-DF2 single point of a molecule in our DFT code, with a search for lower electronic states (13 atoms): 32 s on 8 vCPUs (Intel Xeon).", "RPBE single point of a molecule in our DFT code, with a search for lower electronic states (13 atoms): 15 s on 8 vCPUs (AMD EPYC).", "rev-vdW-DF2 single points on 2 structures in our DFT code, with a search for lower electronic states (77 atoms): 740 s on 16 vCPUs (Intel Xeon).", "RPBE single points on 2 structures in our DFT code, with a search for lower electronic states (77 atoms): 922 s on 16 vCPUs (Intel Xeon).", "r²SCAN+rVV10 force constants by finite differences in our DFT code, 3 runs (64 to 77 atoms): 663 to 8,477 s each on 16 vCPUs (AMD EPYC, Intel Xeon).", "r²SCAN+rVV10 force constants by finite differences in our DFT code (13 atoms): 409 s on 8 vCPUs (Intel Xeon)."]}